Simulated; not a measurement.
{"formula": "SrTiVO5", "space_group": "C2/c", "property": "a calculation that gave no result", "of": {"calculation": "magnetocrystalline anisotropy", "settings": {"functional": "r2SCAN", "self-consistent": false}}, "method": {"name": "magnetocrystalline anisotropy, for the crystal as relaxed in r²SCAN+U (U = 1.4 eV on Ti and 1 eV on V)", "program": "dft"}, "notes": ["The remaining notes are on the crystal's structure and ground state.", "r²SCAN+U can choose the wrong magnetic order, or give one to a crystal that really has none.", "A U can give moments to a compound with one d electron that really has none, as it does the metal SrVO₃, and VO₂, whose ions really pair."], "caution": "The crystal's structure or ground state is in some doubt; see the notes after the results.", "structure": {"cell": {"a": 6.699, "b": 9.246, "c": 7.217, "beta": 111.82}, "sites": [["Sr", "4e", 0, 0.3263, 0.25], ["Ti", "4a", 0, 0, 0], ["V", "4e", 0, 0.6814, 0.25], ["O", "4e", 0, 0.0593, 0.25], ["O", "8f", 0.0923, 0.2007, 0.6007], ["O", "8f", 0.187, 0.4391, 0.919]], "relaxed_in": "r²SCAN+U (U = 1.4 eV on Ti and 1 eV on V)", "starting_structure": "a calculated one from the Alexandria database"}, "ground_state": {"method": "r²SCAN+U", "program": "dft", "energy_above_hull_meV_per_atom": 53, "magnetic_order": "ferromagnetic", "kind_of_order_is_decided_in_this_method": false}, "notes_on_the_results": {"notes": ["The anisotropy is not settled, since r²SCAN loses the gap that the crystal has in its ground state; and since the spins' response to spin–orbit coupling could not be solved in second variation. The finest k-mesh has 192 points, with a smearing of 0.1 eV.", "The remaining notes are on the crystal's structure and ground state.", "The magnetic order is undecided, since the lowest states are too close to rank with confidence.", "The gap depends on the order: in r²SCAN+U and on the same k-points, another state, with opposed spins and no net moment, has a gap that is 0.39 eV wider."]}, "run_times": {"this_calculation": ["r²SCAN single point with force-theorem magnetic anisotropy, stopped by an error (16 atoms, 84 k-points, spin-polarised): 30 s on 16 vCPUs (AMD EPYC).", "r²SCAN single point, 2 runs (16 atoms, spin-polarised): 17 s (84 k-points) and 27 s (192 k-points) on 16 vCPUs (AMD EPYC).", "pymatgen, Ewald sums of magnetic dipoles: 1 s on 4 vCPUs (AMD EPYC).", "Together these used 20 vCPU-minutes."]}}